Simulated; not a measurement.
{"formula": "MgAl3", "space_group": "I4/mmm", "property": "optical response and colour of a metal", "method": {"name": "r²SCAN", "program": "dft", "known_error": "In our tests on 21 metals, its reflectance near 633 nm missed the measured one by 4 percentage points in the median, but by 19 to 28 in copper, TiN and AuAl₂, and in an earlier test by 38 in VN."}, "notes": ["The spectrum is that of independent particles, without local fields or spin–orbit coupling. The free electrons' damping isn't calculated, but taken as 0.1 eV. The transitions between bands are smeared by 0.1 eV, and their lifetimes, which would smooth peaks and dips, are left out.", "A reflectance is a flat surface's at normal incidence, and the colour is that of its mirror reflection in daylight. They and ε are means over polarisations. The film is free-standing and has that mean ε, and the sunlight is AM1.5G. The sphere is far smaller than the wavelength, and a value for a range is a mean over photon energy. The dip is the lowest clear local minimum from 390 to 750 nm, and its place is only rough.", "The lowest plasmon is taken as the first energy at which ε₁ rises through zero with an ε₂ under 2, or under 5 if that zero is sharp. The strongest peak of energy loss can lie far higher. Over 8 eV ε₁ often grazes zero, so the plasmon can be many eV wide, and another zero could have counted. Its energy hasn't been tested against measurement."], "structure": {"cell": {"a": 4.095, "c": 8.27}, "sites": [["Mg", "2a", 0, 0, 0], ["Al", "2b", 0, 0, 0.5], ["Al", "4d", 0, 0.5, 0.25]], "relaxed_in": "r²SCAN", "starting_structure": "a calculated one from the Materials Project"}, "values": {"unscreened_plasma_energy_of_free_electrons_eV": 10.04, "least_unscreened_plasma_energy_over_polarisations_eV": 9.92, "polarisation_of_plasmon_and_onset": "none, as they are those of the mean ε", "lowest_plasmon_eV": 14.7, "interband_onset_eV": null, "reflectance_percent": {"450 nm": 88, "550 nm": 86, "633 nm": 84, "650 nm": 81}, "permittivity_at_633_nm": {"ε1": -47, "ε2": 44}, "dip_in_reflectance": {"wavelength_nm": 700, "reflectance_percent": 74}, "interband_ε2": {"0.5 eV": 65, "0.75 eV": 79, "1 eV": 76, "1.25 eV": 37, "1.5 eV": 27, "2 eV": 37, "3 eV": 7.3, "5 eV": 1.3}, "plasmonic_quality_−ε1/ε2_at_633_nm": 1.1, "colour_CIELAB": {"L*": 94, "a*": -1, "b*": -1, "C*": 2}, "sunlight_absorbed_by_an_opaque_piece_percent": 13, "daylight_through_a_10_nm_film_percent": 8, "width_of_hyperbolic_range_eV": 0.0, "absorption_of_a_small_sphere_in_water_um2_per_um3": {"400 to 700 nm": 3.6, "700 to 1350 nm": 1.5}, "mean_interband_ε2_from_800_to_2500_nm": 60}, "ground_state": {"method": "r²SCAN", "program": "dft", "energy_above_hull_meV_per_atom": 28, "magnetic_order": "none"}, "notes_on_the_results": {"notes": ["The free electrons' plasma energy is 10.04 eV (9.9 across c and 10.3 along c). With the transitions between bands, the lowest plasmon lies at 14.70 eV, where the mean ε₁ rises through zero and ε₂, with the free electrons' part, is 0.05.", "Up to 8 eV, the mean ε₂ of the transitions between bands has local peaks of 94 at 0.8 eV and 53 at 1.9 eV. It is already over 1 at 0.3 eV, the lowest energy that is looked at, so no onset is given. A clear window, in which it stays under 1 just above the plasmon, is looked for only where the plasmon lies under 5 eV.", "Between 0.5 and 5 eV, a small sphere of it in water absorbs with its most prominent peak at 1.72 eV, where its cross-section for each volume is 4.1 μm² per μm³ and ε is −13 + 37i for the polarisation that absorbs most. By 5 eV that cross-section has risen further, to 36. The sphere's plasmon needs ε₁ near −3.5 and a small ε₂.", "The remaining notes are on the crystal's structure and ground state.", "Another structure of this formula, one built by analogy with a form of MgGa₃, in space group Pm-3m, lies 10 meV per atom below the crystal."]}, "run_times": {"this_property": ["r²SCAN single point with independent-particle optics (4 atoms, 864 k-points, 33 bands, k·p interpolation between the k-points): 49 s on 4 vCPUs (Intel Xeon)."]}}